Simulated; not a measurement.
{"formula": "Ge4TeSe3", "space_group": "R3m", "property": "phonon-limited carrier mobility", "of": {"carriers": "electrons"}, "method": {"name": "An attempt at the iterated Boltzmann equation with all phonons and electron–phonon matrix elements in PBEsol at the structure given, dipoles and quadrupoles included, on bands that our own script fitted to HSE06's, with spin–orbit coupling in the bands but not in the permittivities", "program": "ABINIT 10.8.3, and our DFT code for HSE06's bands"}, "notes": ["The mobility is the ordered model's. Order can split the bands' edges, and scattering by disorder is left out, so the disordered alloy's may be several times lower.", "The remaining notes are on the crystal's structure and ground state.", "The ground state's two gaps alone don't show whether spin–orbit coupling has inverted the bands.", "With spin–orbit coupling a gap in r²SCAN+rVV10 is usually too narrow, unless the bands are inverted, so it needn't be nearer the real one than the gap without."], "caution": "Some of these results are doubtful; see the notes after them.", "values": {"drift_mobility_300K_cm2_per_V_s": null}, "structure": {"cell": {"a": 7.955, "c": 10.702}, "sites": [["Ge", "3a", 0, 0, 0], ["Ge", "9b", 0.1599, 0.8401, 0.3338], ["Te", "3a", 0, 0, 0.5296], ["Se", "9b", 0.1672, 0.8328, 0.8763]], "relaxed_in": "r²SCAN+rVV10", "starting_structure": "an ordered model of a disordered alloy, made by putting other elements into a structure from the Materials Project or the Crystallography Open Database and relaxing it with the learned potential PET-OMat"}, "ground_state": {"method": "r²SCAN+rVV10", "program": "our DFT code", "energy_above_hull_meV_per_atom": 65, "magnetic_order": "none"}, "notes_on_the_results": {"notes": ["No value is given, since with spin–orbit coupling, PBEsol leaves only 0.15 eV between the valence and conduction states at the band edge, and may even have them in the wrong order, and since our fit of PBEsol's bands to HSE06's misses some of HSE06's levels near the edge by too much.", "The run's numbers follow all the same, and may be far off. Its mobility at 300 K came out at 680 cm²/(V s) as a mean over directions, with 590 in the basal plane and 860 along c.", "The electrons lie in one valley at the zone-boundary point k = (0, 0, 1.5) in the cell's reciprocal vectors. The band nearest the gap holds 73% of the electrons, and the next bands hold the rest.", "Averaged over the electrons at 300 K, their conductivity mass is 0.23 mₑ as a mean over directions and their density-of-states mass 0.34 mₑ. The mobility and that conductivity mass imply that they lose their momentum every 90 fs.", "With PBEsol's gap widened by 0.23 eV, and without spin–orbit coupling, the electronic permittivity is 29.5 and the static one 55.1 as a mean over directions. The difference between their inverses, 0.016, and the polar phonons' energy set how strongly those of long wavelength scatter. The highest phonon has 26 meV. At shorter wavelengths the scattering keeps more of PBEsol's own screening.", "With a third as many wavevectors for the carriers, the mobility is 7% higher.", "The remaining notes are on the crystal's structure and ground state.", "In r²SCAN+rVV10, a gap as narrow as this crystal's is often half the real one, or less."], "on_the_method": {"known_error": "It leaves out defects, dopants, polarons and two-phonon scattering, and our tests, in which ten mobilities came out 0.7 to 3.2 times those measured, had no run that failed a check, as this one did."}}, "run_times": {"this_property": ["ABINIT, PBEsol search for band valleys with its ground state (8 atoms, bands with spin–orbit coupling): 21 min on 32 vCPUs (Intel Xeon).", "ABINIT, PBEsol DFPT electron–phonon coupling with its ground state and iterative Boltzmann mobilities (8 atoms, 3×3×3 q-mesh, k-meshes up to 60×60×60 near the band edge, bands with spin–orbit coupling): 3.8 h on 60 vCPUs (Intel Xeon)."]}}